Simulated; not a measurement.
{"formula": "SnTaF7", "space_group": "P2_1/m", "property": "Seebeck coefficient against doping and temperature", "of": {"carriers": "holes"}, "method": {"name": "Boltzmann equation at a constant relaxation time, on r²SCAN's bands with spin–orbit coupling", "program": "The DFT code and BoltzTraP2 26.3.1", "known_error": "In our only tests with gaps over 1 eV in r²SCAN, on three oxides and TiCoSb, whose gaps reach 2.2 eV, it fell short of all 14 measured coefficients, typically by a third."}, "notes": ["BoltzTraP2 interpolated the bands from 245 k-points that symmetry leaves distinct, and misses further points near the edges by about 1 meV.", "Each mass is that of one parabolic band with as many holes and the same conductivity or Seebeck coefficient.", "The values without an axis are for grains of all orientations side by side. In so low a symmetry the axes are the conductivity's principal ones, which are found anew at each doping and temperature.", "While one sign of carrier conducts, the coefficient depends on how the relaxation time changes with energy, and not on its length. The second set of values has scattering in proportion to the density of states, which in doped crystals missed measurements by more, nearly always falling short, and sometimes had the wrong sign.", "Doping only moves the Fermi level in the static crystal's bands, which is crude at 10²¹ per cm³. Phonon drag and polarons are left out, and whether the crystal can be so doped or so heated isn't calculated.", "The remaining notes are on the crystal's structure and ground state.", "The gap of a halide in r²SCAN is typically 25 to 35% too narrow, by our tests.", "With spin–orbit coupling a gap in r²SCAN is usually too narrow, so it needn't be nearer the real one than the gap without."], "caution": "Some of these results are doubtful; see the notes after them.", "values": {"net_doping_per_cm3": [1e+18, 1e+19, 1e+20, 1e+21], "seebeck_coefficient_microvolt_per_K": {"300 K": [760, 562, 363, 164], "600 K": [804, 605, 407, 206], "900 K": [825, 626, 428, 227]}, "seebeck_coefficient_with_scattering_by_density_of_states_microvolt_per_K": {"300 K": [759, 561, 363, 167], "600 K": [806, 608, 409, 209], "900 K": [839, 641, 442, 244]}, "seebeck_coefficient_by_axis_microvolt_per_K": {"best conducting": {"300 K": [779, 581, 382, 183], "600 K": [824, 625, 427, 225], "900 K": [842, 643, 444, 243]}, "second": {"300 K": [746, 547, 349, 152], "600 K": [798, 599, 401, 200], "900 K": [822, 623, 424, 224]}, "third": {"300 K": [755, 556, 358, 154], "600 K": [782, 583, 384, 181], "900 K": [799, 600, 401, 199]}}, "conductivity_over_relaxation_time_1e18_per_ohm_m_s": {"300 K": [0.0058, 0.058, 0.58, 5.7], "600 K": [0.0053, 0.053, 0.52, 5.1], "900 K": [0.0047, 0.047, 0.47, 4.5]}, "conductivity_over_relaxation_time_by_axis_1e18_per_ohm_m_s": {"best conducting": {"300 K": [0.006, 0.06, 0.6, 6.3], "600 K": [0.0064, 0.064, 0.65, 6.5], "900 K": [0.0062, 0.062, 0.62, 6.2]}, "second": {"300 K": [0.0058, 0.058, 0.58, 5.4], "600 K": [0.0049, 0.049, 0.49, 4.7], "900 K": [0.0042, 0.042, 0.42, 4.1]}, "third": {"300 K": [0.0055, 0.055, 0.54, 5.3], "600 K": [0.0044, 0.044, 0.44, 4.1], "900 K": [0.0035, 0.035, 0.35, 3.3]}}, "fermi_level_below_the_valence_band_top_eV": {"300 K": [-0.17, -0.12, -0.05, 0.02], "600 K": [-0.39, -0.27, -0.15, -0.02], "900 K": [-0.61, -0.44, -0.26, -0.06]}, "conductivity_mass_in_electron_masses": {"300 K": [4.9, 4.9, 4.9, 5.0], "600 K": [5.4, 5.4, 5.4, 5.5], "900 K": [6.0, 6.0, 6.1, 6.3]}, "seebeck_mass_in_electron_masses": {"300 K": [7.9, 7.9, 7.8, 7.0], "600 K": [5.5, 5.5, 5.5, 5.0], "900 K": [4.3, 4.3, 4.3, 4.0]}, "highest_power_factor_over_relaxation_time_1e10_W_per_m_K2_s": {"300 K": 15, "600 K": 22, "900 K": 23}, "doping_at_that_power_factor_per_cm3": {"300 K": 9e+20, "600 K": 1e+21, "900 K": 1e+21}, "seebeck_coefficient_at_that_power_factor_microvolt_per_K": {"300 K": 174, "600 K": 206, "900 K": 227}, "gap_of_these_bands_eV": 4.49}, "structure": {"cell": {"a": 5.009, "b": 7.32, "c": 6.743, "beta": 92.66}, "sites": [["Sn", "2e", -0.0715, 0.25, 0.323], ["Ta", "2e", 0.4555, 0.25, 0.7972], ["F", "2e", 0.1607, 0.25, 0.9637], ["F", "2e", 0.5815, 0.25, 0.5115], ["F", "2e", 0.6205, 0.25, 0.0806], ["F", "4f", 0.2096, 0.0693, 0.6578], ["F", "4f", 0.3179, 0.545, 0.1981]], "relaxed_in": "r²SCAN", "starting_structure": "a calculated one from the Open Quantum Materials Database"}, "ground_state": {"method": "r²SCAN", "program": "dft", "energy_above_hull_meV_per_atom": 0, "magnetic_order": "none"}, "notes_on_the_results": {"notes": ["The bands have a gap of 4.49 eV, against a gap of 4.62 eV without spin–orbit coupling.", "Within 0.3 eV of their top, the valence bands have maxima at a point near k = (0.11, 0.19, −0.35) (one valley). Here k is in the reciprocal axes of the conventional cell. Valleys with a barrier of under 15 meV between them count as one.", "The highest power factor is sought among the dopings of 10¹⁷ to 10²¹ per cm³ that give the coefficient the carriers' own sign, and leave the Fermi level within 0.5 eV of the gap. At 600 and 900 K it is still rising at one of those limits.", "The remaining notes are on the crystal's structure and ground state.", "The crystal's relaxation moved far from the starting structure."]}, "run_times": {"this_property": ["r²SCAN+SOC single point with band energies, 3 runs (18 atoms, 40 k-points): from 13 s (bands at 60 k-points) to 69 s (bands at 167 k-points) on 16 vCPUs, summing to 1.9 min.", "BoltzTraP2, band interpolation and Boltzmann transport (18 atoms, 8 bands, 245 irreducible k-points): 4 s on 4 vCPUs (AMD EPYC).", "BoltzTraP2, band interpolation and search for valleys (18 atoms, 8 bands, 245 irreducible k-points): 2 s on 4 vCPUs (AMD EPYC).", "Together these used 30 vCPU-minutes."]}}